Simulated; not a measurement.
{"formula": "BiCdS2Br", "space_group": "C2/m", "property": "Seebeck coefficient against doping and temperature", "of": {"carriers": "holes"}, "method": {"name": "Boltzmann equation at a constant relaxation time, on r²SCAN's bands with spin–orbit coupling", "program": "The DFT code and BoltzTraP2 26.3.1", "known_error": "In our only tests with gaps over 1 eV in r²SCAN, on three oxides and TiCoSb, whose gaps reach 2.2 eV, it fell short of all 14 measured coefficients, typically by a third. Our checks add no k-points between the lines that a note describes, so a value can occasionally be off by several times what they show, above all where many bands cross near an edge, as in a supercell."}, "notes": ["Each mass is that of one parabolic band with as many holes and the same conductivity or Seebeck coefficient.", "The values without an axis are for grains of all orientations side by side. In so low a symmetry the axes are the conductivity's principal ones, which are found anew at each doping and temperature.", "While one sign of carrier conducts, the coefficient depends on how the relaxation time changes with energy, and not on its length. The second set of values has scattering in proportion to the density of states, which in doped crystals missed measurements by more, nearly always falling short, and sometimes had the wrong sign.", "Doping only moves the Fermi level in the static crystal's bands, which is crude at 10²¹ per cm³. Phonon drag and polarons are left out, and whether the crystal can be so doped or so heated isn't calculated.", "The remaining notes are on the crystal's structure and ground state.", "Without spin–orbit coupling, the gap in r²SCAN of a compound of Pb, Bi or Po can be far wider than the real one, as it is in PbTe and Bi₂Te₃.", "With spin–orbit coupling a gap in r²SCAN is usually too narrow, so it needn't be nearer the real one than the gap without."], "caution": "Some of these results are doubtful; see the notes after them.", "values": {"net_doping_per_cm3": [1e+18, 1e+19, 1e+20, 1e+21], "seebeck_coefficient_microvolt_per_K": {"300 K": [572, 378, 215, 94], "600 K": [716, 519, 326, 152], "900 K": [775, 577, 380, 193]}, "seebeck_coefficient_with_scattering_by_density_of_states_microvolt_per_K": {"300 K": [460, 265, 94, 34], "600 K": [593, 395, 207, 75], "900 K": [675, 477, 283, 120]}, "seebeck_coefficient_by_axis_microvolt_per_K": {"best conducting": {"300 K": [579, 386, 223, 94], "600 K": [718, 520, 326, 148], "900 K": [772, 574, 377, 188]}, "second": {"300 K": [564, 370, 213, 107], "600 K": [722, 524, 332, 158], "900 K": [777, 579, 382, 192]}, "third": {"300 K": [571, 376, 202, 60], "600 K": [700, 503, 310, 150], "900 K": [779, 581, 385, 208]}}, "conductivity_over_relaxation_time_1e18_per_ohm_m_s": {"300 K": [0.024, 0.24, 2.3, 19], "600 K": [0.019, 0.19, 1.9, 16], "900 K": [0.016, 0.16, 1.5, 14]}, "conductivity_over_relaxation_time_by_axis_1e18_per_ohm_m_s": {"best conducting": {"300 K": [0.031, 0.3, 3.0, 27], "600 K": [0.026, 0.26, 2.5, 22], "900 K": [0.021, 0.21, 2.1, 19]}, "second": {"300 K": [0.027, 0.26, 2.5, 22], "600 K": [0.022, 0.22, 2.1, 19], "900 K": [0.018, 0.18, 1.8, 16]}, "third": {"300 K": [0.014, 0.14, 1.4, 9.2], "600 K": [0.01, 0.1, 1.0, 7.8], "900 K": [0.0082, 0.082, 0.81, 7.1]}}, "undoped_seebeck_coefficient_microvolt_per_K": {"900 K": -157}, "undoped_seebeck_coefficient_with_scattering_by_density_of_states_microvolt_per_K": {"900 K": -568}, "undoped_seebeck_coefficient_by_axis_microvolt_per_K": {"best conducting": {"900 K": -514}, "second": {"900 K": 885}, "third": {"900 K": 386}}, "undoped_conductivity_over_relaxation_time_1e18_per_ohm_m_s": {"900 K": 0.00023}, "undoped_conductivity_over_relaxation_time_by_axis_1e18_per_ohm_m_s": {"best conducting": {"900 K": 0.00049}, "second": {"900 K": 0.00013}, "third": {"900 K": 7.9e-05}}, "undoped_carriers_of_each_sign_per_cm3": {"900 K": 6000000000000000.0}, "fermi_level_below_the_valence_band_top_eV": {"300 K": [-0.09, -0.03, 0.04, 0.15], "600 K": [-0.27, -0.15, -0.03, 0.12], "900 K": [-0.49, -0.31, -0.13, 0.07]}, "conductivity_mass_in_electron_masses": {"300 K": [1.2, 1.2, 1.2, 1.4], "600 K": [1.5, 1.5, 1.5, 1.7], "900 K": [1.8, 1.8, 1.8, 2.0]}, "seebeck_mass_in_electron_masses": {"300 K": [1.8, 1.9, 2.4, 3.3], "600 K": [2.8, 2.8, 2.9, 3.1], "900 K": [3.0, 3.0, 3.0, 3.0]}, "highest_power_factor_over_relaxation_time_1e10_W_per_m_K2_s": {"300 K": 18, "600 K": 38, "900 K": 52}, "doping_at_that_power_factor_per_cm3": {"300 K": 6e+20, "600 K": 9e+20, "900 K": 1e+21}, "seebeck_coefficient_at_that_power_factor_microvolt_per_K": {"300 K": 121, "600 K": 160, "900 K": 193}, "gap_of_these_bands_eV": 1.72}, "structure": {"cell": {"a": 13.073, "b": 4.03, "c": 9.656, "beta": 91.58}, "sites": [["Bi", "4i", 0.283, 0, 0.1941], ["Cd", "2a", 0, 0, 0], ["Cd", "2c", 0, 0, 0.5], ["S", "4i", 0.0812, 0, 0.7564], ["S", "4i", 0.3563, 0, 0.9464], ["Br", "4i", 0.3625, 0, 0.57]], "relaxed_in": "r²SCAN", "starting_structure": "a measured one from the Crystallography Open Database"}, "ground_state": {"method": "r²SCAN", "program": "dft", "energy_above_hull_meV_per_atom": 0, "magnetic_order": "none"}, "notes_on_the_results": {"notes": ["The bands have a gap of 1.72 eV, against a gap of 2.15 eV without spin–orbit coupling.", "Within 0.3 eV of their top, the valence bands have maxima at the zone-boundary point k = (1, 0, 0) (one valley) and at a point near k = (0.02, 0.23, 0.15) (2 valleys, 0.21 eV lower). Here k is in the reciprocal axes of the conventional cell. Valleys with a barrier of under 15 meV between them count as one. Where two bands cross, the interpolation can make the crossing look like a valley.", "The sums count the calculated bands' states within 1.2 eV of the band edges, with BoltzTraP2's limit on the Fermi function's argument (fd._FD_XMAX) set to 60. For the second set, our script finds the mean squared velocity at each energy in bins of 0.005 meV, on up to eight randomly shifted k-meshes.", "BoltzTraP2 interpolated the bands from 1,015 k-points that symmetry leaves distinct, and misses further points near the edges by about 1 meV. The crystal's lattice planes lie up to 9.7 Å apart, so each k-point near a band edge was put on a line of 12 across the zone, at right angles to those planes. As a check, the sums were repeated with lines of half as many, and with a Fourier series that is smoother from one line to the next, each time with other random shifts. That changes the given tables of Seebeck coefficients and conductivities by 2% or less, with a coefficient's size taken as at least 86 μV/K and at most 500.", "The undoped values hang on the gap, and the coefficient above all on the assumption that electrons and holes have the same relaxation time. At 900 K they hold only for a perfect crystal, since a real one's defects can outnumber so few carriers. At 300 and 600 K so few carriers cross the gap that they aren't given.", "The highest power factor is sought among the dopings of 10¹⁷ to 10²¹ per cm³ that give the coefficient the carriers' own sign, and leave the Fermi level within 0.5 eV of the gap. At 900 K it is still rising at one of those limits."]}, "run_times": {"this_property": ["r²SCAN+SOC single point with band energies, 3 runs (10 atoms, 40 k-points): from 18 s (bands at 50 k-points) to 51 s (bands at 230 k-points) on 16 vCPUs (AMD EPYC), summing to 1.7 min.", "r²SCAN+SOC single point with band energies, 3 runs (10 atoms, 40 k-points): from 66 s to 84 s (both of those: bands at 213 k-points) on 16 vCPUs (Intel Xeon), summing to 3.8 min.", "BoltzTraP2, band interpolation and Boltzmann transport, 3 runs (10 atoms, 10 bands): from 15 s (677 irreducible k-points) to 18 s (1,015 irreducible k-points) on 4 vCPUs (AMD EPYC), summing to 50 s.", "BoltzTraP2, band interpolation and search for valleys (10 atoms, 10 bands, 383 irreducible k-points): 4 s on 4 vCPUs (AMD EPYC).", "Together these used 91 vCPU-minutes."]}}